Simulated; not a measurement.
{"formula": "UPu6O12", "space_group": "R-3", "property": "magnetic ground state among collinear orders", "method": {"name": "r²SCAN", "program": "dft", "known_error": "On compounds of Ce, Yb and the actinides in our tests, it told rightly whether a magnet has a net moment or is an antiferromagnet in 29 of 41, and gave moments to 30 of 43 that have no magnetic order."}, "notes": ["The moments are spins alone, and a site's is that within a sphere whose radius is about 0.4 of its atom's shortest bond.", "A label such as O1 counts that element's sites, in the structure's order.", "The values with spin–orbit coupling rest on a further run, with no atom moved and the spins started along c. All the others leave it out. A small change in an actinide's spin doesn't show that the coupling matters little.", "The polarisation is averaged over about 0.1 eV.", "A partly filled 5f shell has several states in r²SCAN, and a calculation can end in one that is up to 0.1 eV per atom above the lowest, with another gap and another ranking of the magnetic orders.", "The moments on uranium and plutonium are the spins alone, without the orbital moment, which opposes the spin and is usually as large or larger. The real moments on uranium and plutonium, and their order, may be quite different, or they may vanish. With five 5f electrons plutonium's real moment is about 1 μB at most, and with six it is zero, so a larger spin here doesn't mean a larger real moment.", "r²SCAN can give a metal moments that are too large, or that the real one lacks, and can choose the wrong order."], "caution": "Some of these results are doubtful; see the notes after them.", "structure": {"cell": {"a": 10.202, "c": 9.634}, "sites": [["U", "3a", 0, 0, 0], ["Pu", "18f", 0.0456, 0.2538, 0.6509], ["O", "18f", 0.0348, 0.2251, 0.4019], ["O", "18f", 0.0396, 0.2031, 0.891]], "relaxed_in": "r²SCAN", "starting_structure": "a calculated one from the Alexandria database"}, "values": {"magnetic_order": "ferromagnetic", "kind_of_order_is_decided_in_this_method": true, "net_moment_μB_per_formula_unit": 30.0, "magnetisation_T": 1.21, "site_moments_μB": {"U": 1.05, "Pu": 4.19, "O1": -0.05, "O2": -0.05}, "spin_polarisation_at_fermi_level_percent": 100, "whole_band_gap_of_the_insulating_spin_eV": 4.45, "with_spin_orbit": {"sizes_of_spin_moments_μB": {"U": 0.98, "Pu": 4.03}, "net_spin_moment_μB_per_formula_unit": 29.04}, "without_it_on_the_same_k_points": {"sizes_of_spin_moments_μB": {"U": 1.05, "Pu": 4.19}, "net_spin_moment_μB_per_formula_unit": 30.0}, "list_of_orders": [{"order": "parallel spins", "energy_meV_per_magnetic_atom": 0}, {"order": "spins opposed in none of the Pu–U pairs at 3.74 Å, 1/3 of the Pu–Pu pairs at 3.76 Å and half of the Pu–U pairs at 4.13 Å", "energy_meV_per_magnetic_atom": 5.8}, {"order": "spins opposed in none of the Pu–U pairs at 3.74 Å, 2/9 of the Pu–Pu pairs at 3.76 Å and 1/3 of the Pu–U pairs at 4.13 Å", "energy_meV_per_magnetic_atom": 6.2}, {"order": "spins opposed in all of the Pu–U pairs at 3.74 Å, 2/9 of the Pu–Pu pairs at 3.76 Å and 2/3 of the Pu–U pairs at 4.13 Å (0.8 μB on U)", "energy_meV_per_magnetic_atom": 17.2}]}, "ground_state": {"method": "r²SCAN", "program": "dft", "energy_above_hull_meV_per_atom": 0}, "notes_on_the_results": {"notes": ["By their coarse meshes of k-points, the list's energies can be several meV off.", "This is the lowest state found from 16 collinear starts. The list's distances and energies, per U or Pu atom, are from rougher runs with fewer k-points, on the structure relaxed from parallel spins. With the two compared states relaxed and with the full k-points, the best other state (spins opposed in none of the Pu–U pairs at 3.74 Å, 2/9 of Pu–Pu at 3.76 Å and 1/3 of Pu–U at 4.13 Å) lies 5.6 meV per U or Pu atom higher. The list leaves out further states, from +9.2 up.", "It is a half-metal, with its gap in the minority spin. r²SCAN puts the filled 5f levels of uranium and plutonium too high and the empty ones too low, which can close a gap, and then makes its magnetic order and spin polarisation unreliable. Such salts are usually insulators, so the real crystal may well have a gap."]}}